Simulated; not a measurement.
{"formula": "CsLiRuF6", "space_group": "P312", "property": "magnetic ground state among collinear orders", "method": {"name": "r²SCAN", "program": "dft", "known_error": "On insulators without a U in our tests, it told rightly whether a magnet has a net moment or is an antiferromagnet in 124 of 135, missed measured ordered moments by 0.4 μB on average, and gave an order to 9 of 22 that really have none. Its competing phases and elements may have used any of our builds. Put on one zero, their energies agreed within 0.13 meV per atom in nine of ten, but about one magnetic run in fifty ended in another state."}, "notes": ["The moments are spins alone, and a site's is that within a sphere whose radius is about 0.4 of its atom's shortest bond. That holds only a third to three quarters of a 4d or 5d ion's spin."], "caution": "Some of these results are doubtful; see the notes after them.", "values": {"magnetic_order": "ferromagnetic", "kind_of_order_is_decided_in_this_method": false, "net_moment_μB_per_formula_unit": 2.0, "magnetisation_T": 0.15, "site_moments_μB": {"Ru": 1.2, "F": 0.06}, "list_of_orders": [{"order": "spins opposed in none of the Ru–Ru pairs at 5.29 Å and all at 6.57 Å", "energy_meV_per_magnetic_atom": -0.1}, {"order": "parallel spins", "energy_meV_per_magnetic_atom": 0}, {"order": "spins opposed in 2/3 of the Ru–Ru pairs at 5.29 Å and none at 6.57 Å", "energy_meV_per_magnetic_atom": 0.1}, {"order": "spins opposed in 2/3 of the Ru–Ru pairs at 5.29 Å and all at 6.57 Å", "energy_meV_per_magnetic_atom": 0.1}]}, "structure": {"cell": {"a": 5.287, "c": 6.569}, "sites": [["Cs", "1a", 0, 0, 0], ["Li", "1d", "1/3", "2/3", 0.5], ["Ru", "1f", "2/3", "1/3", 0.5], ["F", "6l", 0.3788, 0.0152, 0.6625]], "relaxed_in": "r²SCAN", "starting_structure": "a calculated one from the Alexandria database"}, "ground_state": {"method": "r²SCAN", "program": "dft", "energy_above_hull_meV_per_atom": 32}, "notes_on_the_results": {"notes": ["By their coarse meshes of k-points, the list's energies can be several meV off.", "The lowest orders that were compared lie within 1 meV per magnetic atom of each other, so in this method the crystal would order only below about 10 K, if at all, unless other pairs of spins couple more strongly.", "The magnetic order is undecided, since the lowest states are too close to rank with confidence. One of them has opposed spins and no net moment, and the values are for another.", "No state is clearly lower than this one, of those found from five collinear starts. The list's distances and energies, per Ru, are from rougher runs with fewer k-points, on the structure relaxed from parallel spins. With the full k-points, and relaxed only where that promised a gain, the best other state lies 0.1 meV per Ru lower. That is so slight that parallel spins are shown by convention. The list leaves out the state without moments, which lies at +1096.", "Without a U, the gap in r²SCAN of a compound with moments on an open d shell can be several times too narrow.", "The ground state leaves out spin–orbit coupling, which is strong on Ru, and can change or remove the moments, and with them the order and any gap."]}}